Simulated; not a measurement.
{"formula": "SnSb", "space_group": "I4mm", "property": "Mössbauer parameters", "of": {"nucleus": "119Sn"}, "method": {"name": "r²SCAN+rVV10", "program": "dft", "known_error": "In our tests its isomer shifts missed 27 measured ones by 0.12 mm/s on average, and its splittings were typically a quarter off, and too large for tin(II)."}, "notes": ["The parameters are for atoms at rest. Velocities are for the γ ray of 23.87 keV. The splitting has the sign of eQVzz, for the excited level's tabulated quadrupole moment Q of −132 mb (Stone, IAEA, INDC(NDS)-0833, 2021).", "The isomer shift is against CaSnO₃ or SnO₂, from the density at the nucleus by a straight line that is fitted to the measured shifts of 27 sites. How well it ranks similar crystals hasn't been tested.", "Spin–orbit coupling is left out, which can move the gradients at and beside Sn and Sb. In our tests it moved some heavy elements' by next to nothing, and Bi's in Bi₂Se₃ by over half."], "values": {"sites": {"Sn": {"isomer_shift_mm_per_s": 2.46, "quadrupole_splitting_mm_per_s": 0.32, "Vzz_1e21_V_per_m2": -3.87, "asymmetry": 0, "Vzz_axis": "along c (towards a neighbouring Sb)"}}}, "structure": {"cell": {"a": 4.216, "c": 6.707}, "sites": [["Sn", "2a", 0, 0, 0], ["Sb", "2a", 0, 0, 0.4291]], "relaxed_in": "r²SCAN+rVV10", "starting_structure": "a guess, made by putting other elements into another crystal's structure, and relaxing or resizing it with learned potentials"}, "ground_state": {"method": "r²SCAN+rVV10", "program": "dft", "energy_above_hull_meV_per_atom": 0, "magnetic_order": "none"}, "notes_on_the_results": {"notes": ["By Löwdin's projections, Sn's valence shell holds 1.58 s and 2.38 p electrons, of which the p orbital along the axis of Vzz holds 0.81 electrons, and the two across it 0.78 each on average. These counts move charge from anions to cations, so they compare only between sites with like neighbours, and to about 0.03 electron. In our tests an imbalance of under 0.2 electron followed the gradient poorly. In a few test crystals an s electron was worth about +3.6 mm/s of shift, and a p electron −0.4."]}, "run_times": {"this_property": ["r²SCAN+rVV10 single point with electric field gradients (2 atoms, 18,000 k-points): 12 s on 16 vCPUs (AMD EPYC).", "r²SCAN+rVV10 single point with electric field gradients (2 atoms, 19×19×19 k-mesh): 19 s on 4 vCPUs (AMD EPYC).", "r²SCAN+rVV10 single point (2 atoms, 3,888 k-points): 18 s on 4 vCPUs (AMD EPYC).", "Together these used 5.7 vCPU-minutes."]}}